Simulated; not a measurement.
{"formula": "TlCuO", "space_group": "I-4m2", "property": "relaxed structure and formation energy", "method": {"name": "r²SCAN", "program": "our DFT code", "known_error": "On oxides and halides in our tests, it missed measured formation enthalpies by 0.07 eV per atom and volumes by 1% on average. Its competing phases and elements may have used any of our builds. Put on one zero, their energies agreed within 0.13 meV per atom in nine of ten, but about one magnetic run in fifty ended in another state."}, "notes": ["A learned potential took the relaxation's first steps, and DFT finished it. No distortion of lower symmetry was looked for, except any that an order of spins or orbitals brings, so the crystal may be unstable against one.", "The values with spin–orbit coupling rest on a further run, with no atom moved. All the others leave it out. In our tests on six compounds, our DFT code and VASP differed by 0.01 eV per atom on average in the coupling's effect on the formation energy.", "The hull is built from a list of measured and predicted phases of these elements, in the same method. Most of those were relaxed by a learned potential and then loosely by DFT, which in a few left the potential's cell as it was.", "In our tests the cohesive energies of 22 transition metals missed by 0.4 eV per atom on average, and a compound carries its elements' errors in proportion.", "Without spin–orbit coupling, which lowers free atoms of Tl, Pb, Bi and Po, the cohesive energy is too high.", "The formation energy is relative to hcp Tl, fcc Cu and O₂ molecules.", "Our list of phases has no other structure of this formula, so none was compared.", "r²SCAN binds monovalent Cu in oxides too weakly against divalent Cu and the metal, by about 0.1 eV for each Cu atom in our test against measurement. So it makes Cu₂O unstable against CuO and Cu, though the real one is stable.", "r²SCAN puts Cu's and Ag's filled d levels too high, so such a compound's gap is typically 0.8 to 1.5 eV too narrow, and can close.", "With spin–orbit coupling a gap in r²SCAN is usually too narrow, so it needn't be nearer the real one than the gap without."], "structure": {"cell": {"a": 8.64, "c": 6.106}, "sites": [["Tl", "8i", 0.2899, 0, 0.0022], ["Cu", "8g", 0.353, 0.353, 0], ["O", "8i", 0.2849, 0, 0.4039]], "relaxed_in": "r²SCAN", "before_relaxation": {"source": "a calculated one, made by putting other elements into a structure from the Materials Project or the Crystallography Open Database and relaxing it with the learned potential PET-OMat", "space_group": "I-4m2", "cell": {"a": 8.838, "c": 6.126}, "sites": [["Tl", "8i", 0.2903, 0, 0.0035], ["Cu", "8g", 0.3529, 0.3529, 0], ["O", "8i", 0.2851, 0, 0.4169]]}}, "values": {"formation_energy_eV_per_atom": -0.58, "energy_above_hull_meV_per_atom": 16, "cohesive_energy_eV_per_atom": 3.52, "band_gap_eV": 0.85, "gap_is_direct": false, "least_direct_gap_eV": 1.03, "density_g_per_cm3": 8.28, "volume_Å3_per_atom": 18.99, "magnetic_order": "none", "formation_energy_with_spin_orbit_eV_per_atom": -0.538, "band_gap_with_spin_orbit_eV": 0.71, "least_direct_gap_with_spin_orbit_eV": 0.94, "dimensions_of_bonding": 3, "is_polar": false, "nearest_neighbours_Å": {"Cu–O": 1.84, "Tl–O": 2.45}, "neighbours": {"Tl": "3 O (1 at 2.45 and 2 at 2.66 Å) and 2 Cu at 3.10 Å [TlO₃, with angles of 78 and 89°]", "Cu": "2 O at 1.84 Å (177° apart), 2 Cu at 2.54 Å and 2 Tl at 3.10 Å", "O": "2 Cu at 1.84 Å (87° apart) and 3 Tl (1 at 2.45 and 2 at 2.66 Å) [distorted OCu₂Tl₃ square pyramid]"}, "shortest_distances_of_other_pairs_Å": {"Tl–Tl": 3.54}, "lowest_mixture_of_other_formulas": [{"formula": "TlCu2O2", "space_group": "Imma", "share_of_atoms": 0.556, "formation_energy_eV_per_atom": -0.673, "structure_is_from": "the Materials Project"}, {"formula": "Tl2O", "space_group": "R-3m", "share_of_atoms": 0.333, "formation_energy_eV_per_atom": -0.664, "structure_is_from": "the Materials Project"}, {"formula": "Cu", "share_of_atoms": 0.111}], "energy_above_that_mixture_meV_per_atom": 16}, "notes_on_the_results": {"notes": ["Through its 3 O, Tl shares edges with 3 Tl. That count leaves out Cu.", "The relaxed crystal is itself among the listed phases, one from OQMD.", "No moments survive from a start with parallel spins.", "The band gap is indirect, from the zone-boundary point k = (1, 0, 0) to the zone-boundary point k = (0.5, 0.5, 0.5). The least direct gap lies at the zone-boundary point k = (0.5, 0.5, 0.5). Here k is in the reciprocal axes of the conventional cell."]}, "run_times": {"relaxation_and_ground_state": ["Our DFT code, r²SCAN single point, 3 runs (12 atoms): from 8 s (48 k-points) to 13 s (192 k-points) on 4 vCPUs (Intel Xeon), summing to 34 s.", "Our DFT code, r²SCAN relaxation (12 atoms, 45 k-points, 6 steps): 15 s on 4 vCPUs (AMD EPYC).", "Our DFT code, r²SCAN single point with band energies, 2 runs (12 atoms, 96 k-points): 14 s (bands at 9 k-points) and 29 s (bands at 75 k-points) on 4 vCPUs (Intel Xeon 6975P-C).", "Our DFT code, r²SCAN+SOC single point with band energies (12 atoms, 48 k-points, bands at 11 k-points): 22 s on 4 vCPUs (AMD EPYC 9R45).", "Our DFT code, r²SCAN+SOC single point with band energies (12 atoms, 48 k-points, with a search for the band edges over many further k-points): 13 s on 16 vCPUs (AMD EPYC).", "Together these used 11 vCPU-minutes."]}}